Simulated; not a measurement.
{"formula": "Tl2SnS3", "space_group": "C2/m", "property": "an insulator's quasiparticle gap, as photoemission measures it", "method": {"name": "a repeat of G₀W₀, starting from the crystal as relaxed in r²SCAN+rVV10", "program": "VASP 6.6.1", "settings": {"start": "r²SCAN"}, "as_run": ["G₀W₀ was repeated only on a coarser k-mesh and with the smaller bases, with no estimate of the repeat's own error. The corrections for finer meshes and for the largest basis are our DFT code's in both results, and are unchecked."], "by_quantity": ["band gap, least direct gap: G₀W₀ from r²SCAN"], "the_first_calculation_in_general": "One step of many-body perturbation theory corrects a starting functional's band edges for screened exchange and correlation. Excitons, phonons and spin–orbit coupling, which usually lower absorption edges, are left out. Started from r²SCAN it averaged 0.1 eV above 24 simple solids' measured gaps, and started from HSE06 0.3, scattering by 0.2. From r²SCAN, shallow filled d levels left gaps too narrow, by 1.4 eV in CuCl and 0.5 in ZnO, probably partly because our basis is incomplete. Our DFT code calculates the quasiparticle levels. Our own scripts extrapolate them in plane waves and k-points, interpolate the corrections onto the crystal's denser bands, and for heavy atoms may estimate spin–orbit coupling from its effect in r²SCAN."}, "caution": "Some of these results are doubtful; see the notes after them.", "structure": {"cell": {"a": 22.97, "b": 3.851, "c": 7.376, "beta": 93.69}, "sites": [["Tl", "4i", 0.0076, 0, 0.2535], ["Tl", "4i", 0.1614, 0, 0.7854], ["Sn", "4i", 0.3496, 0, 0.7224], ["S", "4i", 0.2172, 0, 0.2815], ["S", "4i", 0.4099, 0, 0.4742], ["S", "4i", 0.4139, 0, 0.9874]], "relaxed_in": "r²SCAN+rVV10", "starting_structure": "a measured one from the Crystallography Open Database"}, "values": {"band_gap_by_G₀W₀_from_r²SCAN_in_eV": 1.86, "least_direct_gap_by_G₀W₀_from_r²SCAN_in_eV": 1.89, "excess_of_the_least_direct_gap_over_the_band_gap_by_G₀W₀_from_r²SCAN_in_eV": 0.03}, "notes_on_the_results": {"notes": ["VASP repeated G₀W₀ from r²SCAN on the ground state's structure, with its own PAW files, on 4 k-points. A band edge lies off that mesh, so the two codes are taken to differ there as they do on it. VASP also repeated the runs that extrapolate the basis, up to a cutoff of 165 eV in the screening, on a coarse mesh. The corrections for finer meshes and higher cutoffs are our DFT code's.", "Band gap by G₀W₀: 1.86 eV with VASP's runs in place of those of our DFT code, against 1.86 from our DFT code alone. The least direct gap is 1.89 eV, against 1.88.", "G₀W₀ was repeated only on a coarser k-mesh and with the smaller bases, with no estimate of the repeat's own error. The corrections for finer meshes and for the largest basis are our DFT code's in both results, and are unchecked."]}, "run_times": {"this_calculation": ["VASP, G₀W₀@r²SCAN quasiparticle energies with their ground state, 2 runs (12 atoms, 4 k-points): 16 min (816 bands, 100 eV screening cutoff) and 17 min (880 bands, 105 eV screening cutoff) on 16 vCPUs (Intel Xeon).", "VASP, G₀W₀@r²SCAN quasiparticle energies with their ground state (12 atoms, 4 k-points, 1,620 bands, 165 eV screening cutoff): 85 min on 60 vCPUs (AMD EPYC).", "Together these used 94 vCPU-hours."]}}